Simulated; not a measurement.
{"formula": "Pr5Ga3", "space_group": "I4/mcm", "property": "electric field gradients and quadrupole couplings", "method": {"name": "r²SCAN", "program": "our DFT code", "known_error": "In our tests on 74 crystals, none a known magnet or with a U, 83 quadrupole couplings lay typically 10% from the measured ones, but small ones can be far off, and in four salts with nearly degenerate d orbitals Fe's Mössbauer splittings were mostly 1.6 to 3 times too large."}, "notes": ["The gradients are for atoms at rest. Vzz is the tensor's principal value of largest size. A coupling is the size of eQVzz/h, for the isotope's tabulated quadrupole moment Q (Stone, IAEA, INDC(NDS)-0833, 2021). A site's number counts its element's sites in the structure's order.", "The gradients are those of the magnetic state, whose order, uneven filling of the orbitals or slight distortion can give a site a gradient or an asymmetry that the structure's symmetry forbids. Where it makes a site's atoms differ, the largest is given. An NQR line leaves out the hyperfine field of that order, which would split it.", "In our tests on five metals of lanthanides with 4f in the core, each relaxed in both codes, our DFT code's and VASP's gradients at atoms other than the lanthanide and Pt differed by up to a quarter, and small ones and their asymmetries by more.", "Any hyperfine field from the 4f moments of Pr is left out.", "The remaining notes are on the crystal's structure and ground state.", "Pr is calculated as trivalent, with its 4f electrons held in the core, so their moment and levels are left out. Its PAW file is pslibrary's, regenerated with an added f projector that was set by agreement with VASP."], "caution": "Some of these results are doubtful; see the notes after them.", "values": {"sites": {"Pr1": {"Vzz_1e21_V_per_m2": null}, "Pr2": {"Vzz_1e21_V_per_m2": null}, "Ga1": {"Vzz_1e21_V_per_m2": 9.2, "asymmetry": 0.0, "Vzz_axis": "along c (towards a neighbouring Ga)", "isotope": "69Ga", "quadrupole_coupling_size_MHz": 38.0, "highest_NQR_line_MHz": 19.0}, "Ga2": {"Vzz_1e21_V_per_m2": 1.8, "asymmetry": 0.98, "isotope": "69Ga", "quadrupole_coupling_size_MHz": 7.46, "highest_NQR_line_MHz": 4.29}}}, "structure": {"cell": {"a": 12.157, "c": 6.17}, "sites": [["Pr", "4b", 0, 0.5, 0.25], ["Pr", "16k", 0.0887, 0.2136, 0], ["Ga", "4a", 0, 0, 0.25], ["Ga", "8h", 0.1582, 0.6582, 0]], "relaxed_in": "r²SCAN", "starting_structure": "a calculated one from the Materials Project"}, "ground_state": {"method": "r²SCAN", "program": "our DFT code", "energy_above_hull_meV_per_atom": 19, "magnetic_order_without_4f_moments": "ferromagnetic"}, "notes_on_the_results": {"notes": ["In 10²¹ V/m², Vzz comes out as +30.8 (asymmetry 0.00) at Pr1 and +8.76 (asymmetry 0.96) at Pr2. That isn't given as a value, since the 4f electrons are frozen as a round shell, which leaves out their own gradient.", "By Löwdin's projections, Ga1's p orbital along the axis of Vzz holds 0.64 electrons, and the two across it 0.89 each on average; Ga2's p orbital along the axis of Vzz holds 0.85 electrons, and the two across it 0.83 each on average. These counts move charge from anions to cations, so they compare only between sites with like neighbours, and to about 0.03 electron. In our tests such counts followed large changes of a gradient, but not always those of about 10%.", "Where the asymmetry is near 1, Vzz's sign and axis say little.", "The remaining notes are on the crystal's structure and ground state.", "The crystal lies 19 meV per atom above another structure of this formula, a measured one (COD 1523403) in space group P4/ncc.", "DFT often gives a metal weak moments, outside its 4f shells, that the real one lacks, so this one's may not be real. In the real crystal, ordered 4f spins can induce such weak moments, and set their order."]}, "run_times": {"this_property": ["Our DFT code, r²SCAN single point with electric field gradients, 2 runs (16 atoms, spin-polarised): 54 s (192 k-points) and 2.1 min (648 k-points) on 16 vCPUs (AMD EPYC).", "Our DFT code, r²SCAN single point (16 atoms, 192 k-points, spin-polarised): 53 s on 16 vCPUs (AMD EPYC).", "Together these used 63 vCPU-minutes."]}}